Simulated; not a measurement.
{"formula": "HoVO4", "space_group": "I4_1/amd", "property": "relaxed structure and ground state", "method": {"name": "vdW-DF-cx", "program": "VASP 6.6.1", "in_general": "The crystal is relaxed with density functional theory in VASP, a plane-wave PAW code, using vdW-DF-cx, a nonlocal van der Waals functional, with spin. DFT starts from a learned potential's guess (PET-MAD or PET-OMat) where that lies near the starting structure, and from the starting structure too where the guess goes far. A few collinear magnetic orders are tried wherever a moment survives, and the relaxation keeps the starting symmetry unless such an order lowers it. All this is at 0 K, for perfectly ordered crystals, without zero-point energy, spin–orbit coupling or a Hubbard U. VASP gives the energies, forces and stresses, and our own optimiser moves the atoms and the cell, with the stress corrected for the finite cutoff.", "caveats": ["Holding 4f in the core can leave false steps in formation energy against La and Lu, which keep it in the valence. We haven't measured them in vdW-DF-cx. A frozen 4f shell overstates the lanthanides' contraction. In our r²SCAN tests against measured cells, insulators' volumes were typically 2% too large with Pr or Nd and 1 to 2% too small with Dy to Tm, against 0.5% too large with Y, La or Lu.", "Our PAW files hold the 4f electrons of Ho in the core, as those of a trivalent ion, so its 4f moments and levels are left out unless a method treats that shell by name."]}, "notes": ["Ho is calculated as trivalent, with its 4f electrons held in the core, so their moment and levels are left out.", "Holding 4f in the core can leave false steps in formation energy against La and Lu, which keep it in the valence. We haven't measured them in vdW-DF-cx. A frozen 4f shell overstates the lanthanides' contraction. In our r²SCAN tests against measured cells, insulators' volumes were typically 2% too large with Pr or Nd and 1 to 2% too small with Dy to Tm, against 0.5% too large with Y, La or Lu."], "values": {"volume_Å3_per_atom": 13.07, "density_g_per_cm3": 5.93, "formation_energy_eV_per_atom": -3.151, "band_gap_eV": 2.92, "least_direct_gap_eV": 2.92, "magnetic_order_without_4f_moments": "none"}, "structure": {"origin_choice": 2, "cell": {"a": 7.091, "c": 6.239}, "sites": [["Ho", "4a", 0, 0.75, 0.125], ["V", "4b", 0, 0.25, 0.375], ["O", "16h", 0, 0.0645, 0.1996]], "relaxed_in": "vdW-DF-cx", "starting_structure": "a measured one from the Crystallography Open Database", "before_relaxation": {"space_group": "I4_1/amd", "origin_choice": 2, "cell": {"a": 7.121, "c": 6.293}, "sites": [["Ho", "4a", 0, 0.75, 0.125], ["V", "4b", 0, 0.25, 0.375], ["O", "16h", 0, 0.064, 0.203]]}}, "measured": ["Measured at an unlisted temperature: a = 7.121 Å and c = 6.293 Å (Fuess and Kallel, Journal of Solid State Chemistry 5, 11, 1972; COD 1526061). The relaxed volume is 1.7% smaller. In the measured cell, the relaxed fractional coordinates put every atom within 0.03 Å of its measured place."], "notes_on_the_results": {"notes": ["Relaxed HoVO₄: space group I4_1/amd, 12 atoms in the primitive cell, 13.07 Å³ per atom, 5.93 g/cm³", "Neighbours: Ho has 8 O (4 at 2.28 and 4 at 2.42 Å) [distorted HoO₈ triangular dodecahedron]. V has 4 O at 1.71 Å [VO₄ tetrahedron, angles 100 to 114°]. O has 1 V at 1.71 Å and 2 Ho at 2.28 and 2.42 Å. The shortest Ho–V distance is 3.12 Å, Ho–Ho 3.87 Å and V–V 3.87 Å.", "Formation energy: −3.151 eV per atom, from hcp Ho (space group P6_3/mmc), bcc V (space group Im-3m) and O₂ molecules.", "Magnetism: no moments survive from a start with parallel spins. Ho's 4f moment is left out, since its 4f electrons are held in the core.", "Band gap (vdW-DF-cx): 2.92 eV, direct, at Γ."]}, "run_times": {"this_calculation": ["VASP, vdW-DF-cx single point, 2 runs (12 atoms): 35 s (3×3×3 k-mesh, spin-polarised, light settings) and 83 s (5×5×5 k-mesh) on 16 vCPUs (AMD EPYC).", "The learned potential PET-OMat, finite-difference Hessian to precondition DFT's relaxation (12 atoms): 14 s on 4 vCPUs (AMD EPYC).", "VASP, vdW-DF-cx relaxation (12 atoms, 3×3×3 k-mesh, 3 steps): 64 s on 16 vCPUs (AMD EPYC).", "VASP, vdW-DF-cx single point with band energies (12 atoms, 4×4×4 k-mesh, bands at 79 k-points): 3.0 min on 16 vCPUs (AMD EPYC).", "Together these used 98 vCPU-minutes."]}}